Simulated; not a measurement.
{"formula": "InGa6Al", "space_group": "Amm2", "property": "plasma frequency and Fermi velocity", "method": {"name": "r²SCAN", "program": "The DFT code and BoltzTraP2 26.3.1", "known_error": "In our tests on 28 metals, its plasma frequencies missed the measured ones by 13% in the median and were mostly too high, most of all in the magnets Fe and FeSn, at 1.7 and 2.6 times the measured."}, "notes": ["BoltzTraP2 interpolated the bands from 4240 irreducible k-points. The sums over the Fermi surface are at 300 K, without spin–orbit coupling. The plasma frequency is Drude's, unscreened. All electrons are taken to have one mean free path λ, which isn't calculated. Correlations that make electrons heavier are left out."], "caution": "The crystal's structure or ground state is in some doubt; see the notes after the results.", "structure": {"cell": {"a": 3.71, "b": 9.54, "c": 8.597}, "sites": [["In", "2a", 0, 0, 0], ["Ga", "2a", 0, 0, 0.486], ["Ga", "2b", 0.5, 0, 0.2611], ["Ga", "4d", 0, 0.2305, 0.6632], ["Ga", "4e", 0.5, 0.251, 0.4057], ["Al", "2b", 0.5, 0, 0.7276]], "relaxed_in": "r²SCAN", "starting_structure": "a calculated one from the Alexandria database"}, "values": {"plasma_frequency_eV": 10.12, "rms_fermi_velocity_1e5_m_per_s": 13.6, "resistivity_times_mean_free_path_1e-16_ohm_m2": 6.77, "lowest_plasma_frequency_eV": 8.98, "highest_plasma_frequency_eV": 10.82, "resistivity_times_mean_free_path_along_best_axis_1e-16_ohm_m2": 5.96, "resistivity_times_mean_free_path_along_worst_axis_1e-16_ohm_m2": 8.44}, "ground_state": {"method": "r²SCAN", "program": "dft", "energy_above_hull_meV_per_atom": 139, "magnetic_order": "none"}, "notes_on_the_results": {"notes": ["The plasma frequency is 10.82 eV along b, 10.45 along a and 8.98 along c, with a root mean square of 10.12. On their own k-mesh, these sums have 0.40 states per eV and atom at the Fermi level.", "The resistivity times λ is 5.96 × 10⁻¹⁶ Ω m² along b, 6.37 along a and 8.44 along c, with a harmonic mean of 6.77.", "The remaining notes are on the crystal's structure and ground state.", "The crystal's relaxation moved far from the starting structure."]}, "run_times": {"this_property": ["r²SCAN single point with band energies (8 atoms, 288 k-points, bands at 90 k-points): 23 s on 4 vCPUs (AMD EPYC).", "r²SCAN single point with band energies, 9 runs (8 atoms, 288 k-points): from 11 s (bands at 217 k-points) to 40 s (bands at 2,120 k-points) on 16 vCPUs (AMD EPYC), summing to 3.2 min.", "BoltzTraP2, band interpolation and Boltzmann transport, 4 runs (8 atoms, 8 bands): from 9 s (90 irreducible k-points) to 20 s (1,504 irreducible k-points) on 4 vCPUs (AMD EPYC), summing to 58 s.", "BoltzTraP2, band interpolation and Boltzmann transport (8 atoms, 8 bands, 4,240 irreducible k-points): 62 s on 32 vCPUs (AMD EPYC).", "Together these used 90 vCPU-minutes."]}}